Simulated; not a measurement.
{"formula": "Ta2MoCo", "space_group": "P4/mmm", "property": "relaxed structure and formation energy", "method": {"name": "r²SCAN", "program": "our DFT code", "known_error": "On magnetic metals in our tests, it missed measured formation enthalpies by 0.08 eV per atom and volumes by 2% on average. Its competing phases and elements may have used any of our builds. Put on one zero, their energies agreed within 0.13 meV per atom in nine of ten, but about one magnetic run in fifty ended in another state."}, "notes": ["A learned potential took the relaxation's first steps, and DFT finished it. No distortion of lower symmetry was looked for, except any that an order of spins or orbitals brings, so the crystal may be unstable against one.", "The values with spin–orbit coupling rest on a further run, with no atom moved and the spins started along c. All the others leave it out.", "The hull is built from a list of measured and predicted phases of these elements, in the same method. Most of those were relaxed by a learned potential and then loosely by DFT, which in a few left the potential's cell as it was.", "In our tests the cohesive energies of 22 transition metals missed by 0.4 eV per atom on average, and a compound carries its elements' errors in proportion.", "The states at the Fermi level are averaged over about 0.1 eV.", "The formation energy is relative to bcc Ta, bcc Mo and ferromagnetic fcc Co (lower in r²SCAN than its usual form).", "r²SCAN puts the magnetic metals Cr, Fe and Co too low in energy beside many of their compounds, so one that has been made can seem unstable, most of all where that element is among its competing phases. In our tests, the formation energies of CoSb, Co₂P, Zr₂Co, HfCo₂, FeGe, FeSi and Cr₃Si lay about 0.1 to 0.2 eV per atom above measured ones, but those of Pt's alloys with Cr or Fe (CrPt₃, FePt, FePt₃ and Fe₃Pt) lay about as far below.", "r²SCAN can give a metal moments that are too large, or that the real one lacks, and can choose the wrong order."], "values": {"formation_energy_eV_per_atom": -0.173, "energy_above_hull_meV_per_atom": 30, "cohesive_energy_eV_per_atom": 6.74, "band_gap_eV": 0.0, "states_at_fermi_level_per_eV_per_atom": 0.54, "unenhanced_sommerfeld_coefficient_mJ_per_K2_per_mol_of_atoms": 1.27, "density_g_per_cm3": 13.73, "volume_Å3_per_atom": 15.62, "magnetic_order": "ferromagnetic", "kind_of_order_is_decided_in_this_method": true, "net_moment_μB_per_formula_unit": 1.23, "formation_energy_with_spin_orbit_eV_per_atom": -0.18, "band_gap_with_spin_orbit_eV": 0.0, "states_at_fermi_level_with_spin_orbit_per_eV_per_atom": 0.54, "dimensions_of_bonding": 3, "is_polar": false, "nearest_neighbours_Å": {"Ta–Co": 2.71, "Ta–Mo": 2.74}, "neighbours": {"Ta": "4 Co at 2.71 Å, 4 Mo at 2.74 Å and 6 Ta (1 at 3.02, 1 at 3.13 and 4 at 3.19 Å)", "Mo": "8 Ta at 2.74 Å, 2 Co at 3.08 Å and 4 Mo at 3.19 Å", "Co": "8 Ta at 2.71 Å, 2 Mo at 3.08 Å and 4 Co at 3.19 Å"}, "lowest_mixture_of_other_formulas": [{"formula": "TaCo", "space_group": "Pm-3m", "share_of_atoms": 0.5, "formation_energy_eV_per_atom": -0.207, "structure_is_from": "the Materials Project"}, {"formula": "TaMo", "space_group": "Pm-3m", "share_of_atoms": 0.5, "formation_energy_eV_per_atom": -0.199, "structure_is_from": "OQMD"}], "energy_above_that_mixture_meV_per_atom": 30}, "structure": {"cell": {"a": 3.186, "c": 6.157}, "sites": [["Ta", "2g", 0, 0, 0.2544], ["Mo", "1c", 0.5, 0.5, 0], ["Co", "1d", 0.5, 0.5, 0.5]], "relaxed_in": "r²SCAN", "before_relaxation": {"source": "a calculated one from the Alexandria database", "space_group": "P4/mmm", "cell": {"a": 3.192, "c": 6.151}, "sites": [["Ta", "2g", 0, 0, 0.2562], ["Mo", "1c", 0.5, 0.5, 0], ["Co", "1d", 0.5, 0.5, 0.5]]}}, "repeats": [{"of": "relaxation and ground state", "report": ["VASP relaxed Ta₂MoCo again in r²SCAN, from our DFT code's structure but with its own starting spins, with VASP's own PAW files and energies of the elements. Our DFT code's values are in brackets.", "It has space group P4/mmm, with a = 3.184 Å (3.186 Å), c = 6.152 Å (6.157 Å), and no atom shifted by more than 0.001 Å within the cell.", "Formation energy: −0.175 eV per atom (−0.173).", "Volume: 15.59 Å³ per atom (15.62).", "Net moment: 1.22 μB per formula unit (1.23).", "Largest site moment: 1.53 μB (1.53).", "Magnetism: ferromagnetic, with a net moment of 1.22 μB per formula unit (μ₀M = 0.228 T). The moments within atomic spheres, whose radii are about 0.4 of each atom's shortest bond and so grow with it, are Mo −0.10, Co 1.53 μB.", "This is the lowest state found from eight collinear starts. On the structure relaxed from parallel spins, rougher runs with fewer k-points give the states these energies in meV per Co, by the share of Co–Co pairs that are opposed: parallel, 0; none at 3.18 Å and half at 6.15 Å, +14.0; none at 3.18 Å and all at 6.15 Å, +29; half at 3.18 Å and none at 6.15 Å, +51; all at 3.18 Å and none at 6.15 Å, +57. With each relaxed and with the full k-points, the best other state of short period (none at 3.18 Å and all at 6.15 Å) lies 26 meV per Co higher. An order that turns over less often, as with two layers up and two down, or unevenly, as with one spin in four, lies closer to parallel spins, at +12.9 meV per Co with the full k-points, but isn't counted as the best other state. The list leaves out further states, from +77 up.", "VASP gave no result for the bands, so that hasn't been repeated."], "run_times": {"this_calculation": ["The learned potential PET-OMat, finite-difference Hessian to precondition DFT's relaxation, 16 runs: from 6 s (8 atoms) to 12 s (16 atoms) on 4 vCPUs, summing to 2.7 min."]}}], "notes_on_the_results": {"notes": ["Another structure of this formula, one built by analogy with a form of Ta₂MoFe, in space group Fm-3m, lies 25 meV per atom above the crystal."]}, "run_times": {"relaxation_and_ground_state": ["The learned potential PET-OMat, first guess at the structure, which DFT may not use (4 atoms): 6 s on 4 vCPUs (AMD EPYC).", "Our DFT code, r²SCAN single point, 10 runs: from 5 s (4 atoms, 486 k-points, light settings) to 34 s (16 atoms, 128 k-points, spin-polarised, light settings) on 4 vCPUs (Intel Xeon), summing to 2.5 min.", "Our DFT code, r²SCAN single point, 2 runs (spin-polarised): 15 s (8 atoms, 1,800 k-points) and 36 s (16 atoms, 900 k-points) on 16 vCPUs (AMD EPYC).", "Our DFT code, r²SCAN relaxation (4 atoms, 576 k-points, spin-polarised, 6 steps): 33 s on 4 vCPUs (Intel Xeon).", "Our DFT code, r²SCAN relaxation, 4 runs (spin-polarised, 4 steps): from 13 s (4 atoms, 3,600 k-points) to 33 s (8 atoms, 1,800 k-points) on 16 vCPUs (AMD EPYC), summing to 81 s.", "Our DFT code, r²SCAN single point with band energies (4 atoms, 3,600 k-points, bands at 306 k-points, spin-polarised): 15 s on 16 vCPUs (AMD EPYC).", "Our DFT code, r²SCAN single point with density of states (4 atoms, 2,250 k-points, spin-polarised): 26 s on 4 vCPUs (Intel Xeon).", "Our DFT code, r²SCAN+SOC single point with density of states (4 atoms, 2,250 k-points): 16 s on 16 vCPUs (AMD EPYC).", "Together these used 58 vCPU-minutes."]}}